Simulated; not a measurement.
{"formula": "Ru5Si3", "space_group": "Pbam", "property": "Raman spectrum", "method": {"name": "harmonic modes at Γ, from force constants by perturbation theory in r²SCAN", "program": "The DFT code, with our own scripts for the modes and their symmetries", "known_error": "In our tests on 8 metals, half of 23 measured Raman lines were met within 2.1%, but three were 13 to 15% off."}, "notes": ["Only a few kinds of bond are examined in naming a mode's motion, so it may also stretch others.", "The lines' areas aren't calculated.", "The k-points can move a metal's low modes far: in our tests a denser mesh raised one by half in one metal, and made a large imaginary one real in another."], "caution": "Some of these results are doubtful; see the notes after them.", "values": {"lines_allowed_by_symmetry": 18, "strongest_line_cm-1": null, "strongest_line_percent_of_area": null, "strongest_line_efficiency_1e-9_per_cm_per_sr": null, "total_efficiency_1e-9_per_cm_per_sr": null, "lines": [{"frequency_cm-1": 118, "symmetry": "B2g", "kinetic_energy_and_motion": "Ru 94%"}, {"frequency_cm-1": 120, "symmetry": "Ag", "kinetic_energy_and_motion": "Ru 86%"}, {"frequency_cm-1": 133, "symmetry": "B3g", "kinetic_energy_and_motion": "Ru 92%"}, {"frequency_cm-1": 143, "symmetry": "Ag", "kinetic_energy_and_motion": "Si 71%, Ru 29%"}, {"frequency_cm-1": 156, "symmetry": "B1g", "kinetic_energy_and_motion": "Ru 84%, Si 16%"}, {"frequency_cm-1": 192, "symmetry": "B1g", "kinetic_energy_and_motion": "Ru 85%"}, {"frequency_cm-1": 203, "symmetry": "Ag", "kinetic_energy_and_motion": "Ru 96%"}, {"frequency_cm-1": 212, "symmetry": "Ag", "kinetic_energy_and_motion": "Ru 92%"}, {"frequency_cm-1": 216, "symmetry": "B1g", "kinetic_energy_and_motion": "Ru 94%"}, {"frequency_cm-1": 226, "symmetry": "B2g", "kinetic_energy_and_motion": "Ru 97%"}, {"frequency_cm-1": 227, "symmetry": "B3g", "kinetic_energy_and_motion": "Ru 100%"}, {"frequency_cm-1": 265, "symmetry": "B1g", "kinetic_energy_and_motion": "Si 67%, Ru 33%; stretches Ru–Si"}, {"frequency_cm-1": 267, "symmetry": "Ag", "kinetic_energy_and_motion": "Ru 88%"}, {"frequency_cm-1": 268, "symmetry": "B1g", "kinetic_energy_and_motion": "Ru 91%"}, {"frequency_cm-1": 330, "symmetry": "B2g", "kinetic_energy_and_motion": "Si 90%; stretches Ru–Si"}, {"frequency_cm-1": 343, "symmetry": "Ag", "kinetic_energy_and_motion": "Si 90%; stretches Ru–Si"}, {"frequency_cm-1": 346, "symmetry": "B3g", "kinetic_energy_and_motion": "Si 92%; stretches Ru–Si"}, {"frequency_cm-1": 360, "symmetry": "B1g", "kinetic_energy_and_motion": "Si 87%; stretches Ru–Si"}], "optical_modes_by_where_symmetry_allows_them": {"Raman": "6Ag + 6B1g + 3B2g + 3B3g", "infrared": "4B1u + 9B2u + 9B3u", "neither Raman nor infrared": "5Au"}}, "structure": {"cell": {"a": 5.234, "b": 9.784, "c": 4.018}, "sites": [["Ru", "2a", 0, 0, 0], ["Ru", "4g", 0.1579, 0.2731, 0], ["Ru", "4h", 0.1654, 0.6094, 0.5], ["Si", "2c", 0, 0.5, 0], ["Si", "4h", 0.1302, 0.8636, 0.5]], "relaxed_in": "r²SCAN", "starting_structure": "a calculated one from the Materials Project"}, "ground_state": {"method": "r²SCAN", "program": "dft", "energy_above_hull_meV_per_atom": 38, "magnetic_order": "none"}, "notes_on_the_results": {"notes": ["In r²SCAN the crystal has no gap, so any laser would be in resonance.", "A separate calculation of its harmonic spectrum, by frozen waves, found no imaginary mode at its own wavevectors.", "The remaining notes are on the crystal's structure and ground state.", "Learned potentials relaxed some other structures of this formula and put them higher, and DFT didn't calculate them, so one may still be lower."]}, "run_times": {"this_property": ["r²SCAN DFPT Γ-point phonons with their ground state (16 atoms, 448 k-points): 45 min on 16 vCPUs (AMD EPYC)."]}}